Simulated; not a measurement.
{"formula": "C32H24Cl2Cu2N4O6", "space_group": "P-1", "property": "Bader charges", "method": {"name": "r²SCAN+rVV10, with Bader's analysis of the density", "program": "our DFT code", "known_error": "In our tests on over 100 crystals, our DFT code's and VASP's mean charges of an element differed by 0.01 e in the median, and by about 0.3 e at most, in perchlorates, where our DFT code's match a calculation with all the electrons."}, "notes": ["Sites are numbered by element in the order of the structure's list, and are given only where an element's atoms differ by 0.05 e or more.", "A Bader charge is not an oxidation state: in a salt it's usually smaller, and in an alloy it also counts how the atoms share the space.", "Our own script averages the atoms' charges, and gives any maximum of the density on a bond between two like atoms of a non-metal or metalloid to those atoms.", "The remaining notes are on the crystal's structure and ground state.", "r²SCAN binds monovalent Cu in oxides too weakly against divalent Cu and the metal, by about 0.1 eV for each Cu atom in our test against measurement. So it makes Cu₂O unstable against CuO and Cu, though the real one is stable. r²SCAN binds monovalent Cu in halides too weakly against divalent Cu and the metal, by 0.3 to 0.5 eV for each Cu atom in our tests against measurement. So it makes the real CuCl, CuBr and CuI unstable, and halides with less Cu too stable.", "Without a U, the gap in r²SCAN+rVV10 of a compound with moments on an open d shell can be several times too narrow.", "r²SCAN+rVV10 can choose the wrong magnetic order, or give one to a crystal that really has none."], "caution": "The crystal's structure or ground state is in some doubt; see the notes after the results.", "values": {"mean_charges_e": {"N": -1.32, "H": 0.19, "Cu": 1.18, "C": 0.23, "O": -1.24, "Cl": -0.74}, "charges_of_unlike_sites_e": {"H1": 0.12, "H2": 0.62, "H3": 0.64, "H4": 0.08, "H5": 0.11, "H6": 0.09, "H7": 0.14, "H8": 0.13, "H9": 0.08, "H10": 0.06, "H11": 0.12, "H12": 0.09, "C1": 0.58, "C2": 0.0, "C3": 1.71, "C4": -0.03, "C5": -0.03, "C6": 0.54, "C7": 0.51, "C8": -0.03, "C9": -0.03, "C10": -0.03, "C11": -0.04, "C12": 0.52, "C13": 0.01, "C14": -0.03, "C15": 0.01, "C16": -0.01}, "mean_basin_volumes_Å3": {"N": 12.6, "H": 5.5, "Cu": 10.8, "C": 9.7, "O": 16.6, "Cl": 33.6}}, "structure": {"cell": {"a": 8.587, "b": 9.646, "c": 10.27, "alpha": 61.73, "beta": 69.23, "gamma": 77.85}, "sites": [["N", "2i", 0.1833, 0.2234, 0.2069], ["N", "2i", 0.2919, 0.3581, 0.3278], ["H", "2i", -0.0121, 0.1492, 0.1908], ["H", "2i", 0.0122, 0.3124, 0.6389], ["H", "2i", 0.1273, 0.772, 0.367], ["H", "2i", 0.1607, 0.0911, 0.9665], ["H", "2i", 0.1857, 0.6508, 1.0057], ["H", "2i", 0.2019, 0.0089, 0.6446], ["H", "2i", 0.2435, 0.469, 0.4685], ["H", "2i", 0.2501, 0.5271, 0.818], ["H", "2i", 0.2875, 0.7786, 0.1156], ["H", "2i", 0.4048, 0.1367, 0.6689], ["H", "2i", 0.468, 0.1335, 0.8647], ["H", "2i", 0.4656, 0.4482, 0.6266], ["Cu", "2i", 0.0667, 0.2831, 0.3822], ["C", "2i", 0.1205, 0.1665, 0.1424], ["C", "2i", 0.2193, 0.1325, 0.0183], ["C", "2i", 0.2633, 0.8478, 0.4738], ["C", "2i", 0.3149, 0.6821, 0.9597], ["C", "2i", 0.3329, 0.003, 0.5833], ["C", "2i", 0.3383, 0.4391, 0.381], ["C", "2i", 0.348, 0.2486, 0.1518], ["C", "2i", 0.3711, 0.7522, 0.0216], ["C", "2i", 0.3782, 0.559, 0.7793], ["C", "2i", 0.3877, 0.1554, 0.9625], ["C", "2i", 0.3856, 0.9272, 0.4868], ["C", "2i", 0.4062, 0.3217, 0.2167], ["C", "2i", 0.4255, 0.6407, 0.8405], ["C", "2i", 0.4463, 0.0751, 0.5965], ["C", "2i", 0.4575, 0.2139, 0.0306], ["C", "2i", 0.4973, 0.5171, 0.6708], ["O", "2i", 0.0045, 0.7633, 0.3937], ["O", "2i", 0.1225, 0.8268, 0.5783], ["O", "2i", 0.3039, 0.8084, 0.3658], ["Cl", "2i", 0.0557, 0.4447, 0.7298]], "relaxed_in": "r²SCAN+rVV10", "starting_structure": "a measured one from the Crystallography Open Database"}, "ground_state": {"method": "r²SCAN+rVV10", "program": "our DFT code", "energy_above_hull_meV_per_atom": 198, "magnetic_order": "ferromagnetic", "kind_of_order_is_decided_in_this_method": false}, "notes_on_the_results": {"notes": ["The basins leave out 3% of the cell, where the density is under 0.001 electrons per bohr³.", "The remaining notes are on the crystal's structure and ground state.", "Its volume ends 5% smaller than in the measured structure from which it began. The calculation leaves out thermal and zero-point expansion.", "The magnetic order is undecided, since the lowest states are too close to rank with confidence.", "The gap depends on the order: in r²SCAN+rVV10 and on the same k-points, another state, with opposed spins and no net moment, has a gap that is 0.05 eV wider."]}, "run_times": {"this_property": ["Our DFT code, r²SCAN+rVV10 single point with Bader charges (70 atoms, 60 k-points, spin-polarised): 85 s on 16 vCPUs (AMD EPYC)."]}}